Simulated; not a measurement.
{"formula": "Sb2Se3", "space_group": "Pnma", "property": "point defect", "of": {"defect": "Ga on Sb's site", "site": ["Sb", "4c", 0.3552, 0.25, 0.9615]}, "method": {"name": "HSE06 supercell at one k-point, with the atoms relaxed from where r²SCAN+rVV10 left them after a search in PBEsol, and corrected for its size, with r²SCAN+rVV10's changes of energy in a larger supercell of 120 atoms", "program": "VASP 6.6.1, with our DFT code for the band gap and the permittivities, and pydefect 0.10.1 for the correction", "known_error": "This sort of defect wasn't checked systematically, but donors' levels deeper than 0.1 eV were 0.3 eV from measured ones on average, and anion vacancies' 0.5 eV; those tests had no larger supercell and no relaxation in the hybrid. This method failed a later check on impurities of many sorts, though it would have passed without the cases in Ge. It missed 11 of 52 measured levels, and we allowed at most a fifth. With each missed one put at a band edge, it was off by 17% of the gap on average, and a guess of mid-gap by 24%. That leaves out 54 more, which it hadn't settled or hadn't been run for. Of the 33 in hosts other than Ge it missed 2, and was off by 9%, against that guess's 24%."}, "notes": ["Only the nearest neighbours are listed, so longer bonds may be left out. An element's sites are numbered in the order in which the structure lists them.", "The remaining notes are on the crystal's structure and ground state.", "Without spin–orbit coupling, a narrow gap in r²SCAN+rVV10 of a compound of Sb, Te, Hg or Tl can be too wide as well as too narrow."], "caution": "Some of these results are doubtful; see the notes after them.", "values": {"host_band_gap_eV": 1.45, "stable_charges": [0, -2], "further_charges_may_be_stable": true, "transition_levels": [{"charges": "0/-2", "above_valence_band_eV": 1.28, "below_conduction_band_eV": 0.17}]}, "structure": {"cell": {"a": 12.011, "b": 3.989, "c": 11.603}, "sites": [["Sb", "4c", 0.0302, 0.25, 0.1709], ["Sb", "4c", 0.3552, 0.25, 0.9615], ["Se", "4c", 0.0531, 0.25, 0.6287], ["Se", "4c", 0.2104, 0.25, 0.306], ["Se", "4c", 0.3721, 0.25, 0.5542]], "relaxed_in": "r²SCAN+rVV10", "starting_structure": "a measured one from the Crystallography Open Database"}, "ground_state": {"method": "r²SCAN+rVV10", "program": "our DFT code", "energy_above_hull_meV_per_atom": 0, "magnetic_order": "none"}, "notes_on_the_results": {"notes": ["Charges from 0 to −2 were calculated, in a supercell of 60 atoms whose images lie 11.6 Å apart. There, at one mean-value k-point, away from Γ, VASP relaxed 38 defect structures with PBEsol, and then, with r²SCAN+rVV10, the best at each charge that the defect held. A relaxation stops, often at its first step in the second functional, once it is predicted to gain under 4 meV more in the first or 8 meV in the second, and that gain is counted. One that runs out of steps may have up to 50 meV left. The size correction (after Kumagai and Oba) uses a static permittivity of 13 to 111 by axis. Each of two sites of Sb had its own search through the charges. The numbers here are for the site Sb2, on which the defect costs least in r²SCAN+rVV10, to within 0.05 eV, at a charge of 0.", "VASP then relaxed the perfect cell and three of the defect's structures in HSE06, on the same lattice but without dispersion forces. The perfect cell's atoms moved by up to 0.05 Å, which gained 0.25 eV, and the defect's structures were given the same moves beforehand. The valence-band top is the perfect cell's highest level, moved by r²SCAN's step from its k-point to the true top. The gap of 1.45 eV is HSE06's by our DFT code on r²SCAN's structure, plus the 0.04 eV by which relaxing widened it at the cell's k-point. These values leave out spin–orbit coupling, which narrows the ground state's gap by 0.08 eV.", "With r²SCAN+rVV10, VASP also relaxed the states that are stable or nearly so in a larger supercell, of 120 atoms whose images lie 16.7 Å apart, and corrected them likewise. That changed their energies by −0.01 eV at 0, +0.01 eV at −1 and +0.04 eV at −2. HSE06 wasn't run in that cell, and its energies at those charges are given the same changes.", "As the Fermi level rises through the gap, the defect's charge goes from 0 to −2. (0/−2) lies 1.28 eV above the valence-band top and 0.17 eV below the conduction-band bottom. It takes more than one electron at once (negative U), and there the charge −1 lies 0.22 eV higher. No positive state was found to be stable in the gap.", "Counting from the valence-band top, the study from r²SCAN+rVV10's energies, in HSE06's gap of 1.41 eV on r²SCAN's structure, has (0/−2) at 1.20 eV.", "At a charge of −2, it has 7 Se at 2.81 to 3.32 Å, where Sb had 5 Se at 2.56 to 2.97 Å, and lies 0.4 Å off the site. At a charge of 0, it has 4 Se at 2.37 to 2.50 Å, where Sb had 5 Se at 2.56 to 2.97 Å (of which 1 Se is now 3.43 Å away), and lies 0.8 Å off the site.", "The defect's own relaxation in HSE06 gained 0.03 eV at 0, 0.02 eV at −1 and 0.05 eV at −2.", "The following capture's numbers are only for information, and aren't settled, since one of its two states isn't counted as stable. At a charge of −2 the defect can capture a hole from the valence-band top, which frees 1.06 eV. The atoms then move, by 8.2 amu^½ Å in mass-weighted distance, and give 0.61 eV to phonons, so the emission peaks at 0.44 eV. Of that relaxation, 0.09 eV is the correction for the cell's size, mostly for the ions' polarisation beyond it. The motion and its forces are only those within the cell. By the forces that set off that motion, the phonons' mean energy is 12 meV, and so the Huang–Rhys factor is 51. That makes the band 0.20 eV wide at half its height in the cold, and 0.42 eV at 300 K. The two states' parabolas cross 0.08 eV up, which is the classical barrier to capture without light. Any error in HSE06's gap passes into these energies. This capture is at the level (−1/−2), 1.06 eV above the valence-band top and 0.39 eV below the conduction-band bottom. That isn't among the levels above, since the state at a charge of −1 misses being stable by 0.22 eV where it comes nearest. In that state, with one unpaired electron and 45% of the atoms' spin on one Ga, it has 5 Se at 2.48 to 2.87 Å, where Sb had 5 Se at 2.56 to 2.97 Å, and lies 0.3 Å off the site.", "No run was made at a positive charge, since the search stops where PBEsol shows no level of the defect's own for more holes, so such a state isn't ruled out. That near the conduction-band bottom, and at so high a charge, (0/−2) may not lie in the gap at all, given the error of the correction for the cell's size. Not every starting structure settled in the search for a distortion that traps a hole at a charge of −2, so a lower state at a charge of −1 may have been missed.", "The levels on the other site are only for information, and are from r²SCAN+rVV10's energies in the first supercell, counted from HSE06's valence-band top. On Sb1 it costs 0.18 eV more in mid-gap, and has (0/−2) at 1.04 eV.", "The functionals r²SCAN+rVV10, HSE06 and DD-RSH-CAM agree that this defect can turn negative (an acceptor level), and that it is stable at a charge of 0 and −2. A level counts here however deep it is, and needn't dope the crystal. Further charges may be stable in each. The one level that can be compared is (0/−2): r²SCAN+rVV10, HSE06 and DD-RSH-CAM put it 85%, 88% and 92% of the way up their gaps, and differ by 7% of the gap. These results aren't independent: each hybrid starts from r²SCAN+rVV10's structures and spins and tries no other charge, and r²SCAN+rVV10 takes HSE06's band edges.", "Across a series of dopants on Sb's site in this crystal, r²SCAN+rVV10, HSE06 and DD-RSH-CAM mostly agree on the trend of the levels that all three give as values. Among 8 dopants, 13 pairs of those levels have the same charges and lie at least 5% of the gap apart in some functional, and all three put 12 of these pairs in the same order. That leaves out any level that one of them doesn't settle, on which they may agree less. On whether a dopant can turn positive, negative, both or neither anywhere in the gap, they agree for 10 of the 10 whose stable charges all three give."]}, "run_times": {"this_property": ["Our DFT code, r²SCAN single point (20 atoms, 20 k-points): 16 s on 4 vCPUs (AMD EPYC).", "Our DFT code, r²SCAN single point (20 atoms, 84 k-points): 13 s on 16 vCPUs (AMD EPYC).", "Our DFT code, r²SCAN single point with band energies, 3 runs (20 atoms, 20 k-points): from 10 s (bands at 41 k-points) to 18 s (bands at 59 k-points) on 16 vCPUs (AMD EPYC), summing to 44 s.", "Our DFT code, r²SCAN single point with band energies (20 atoms, 32 k-points, bands at 4 k-points): 24 s on 4 vCPUs (AMD EPYC).", "Our DFT code, HSE06 single point with band energies (20 atoms, 32 k-points, bands at 4 k-points): 4.3 min on 32 vCPUs (AMD EPYC).", "Our DFT code, r²SCAN DFPT Γ-point phonons, permittivity and Born charges with their ground state (20 atoms, 40 k-points, 240-point k-mesh for the density and further k-points of its own for the field's response): 8.1 min on 16 vCPUs (AMD EPYC).", "Our DFT code, r²SCAN DFPT Γ-point phonons with their ground state (20 atoms, 162 k-points): 3.9 min on 16 vCPUs (AMD EPYC).", "pydefect, finite-size charge corrections, 24 runs: 2 to 4 s each on 4 vCPUs, summing to 68 s.", "Its runs, timed or not, include those on the perfect crystal, and the semilocal search for the defect's structures."]}}